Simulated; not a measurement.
{"formula": "KScCu2P2", "space_group": "P-3m1", "property": "plasma frequency and Fermi velocity", "method": {"name": "r²SCAN", "program": "The DFT code and BoltzTraP2 26.3.1", "known_error": "In our tests on 28 metals, its plasma frequencies missed the measured ones by 13% in the median and were mostly too high, most of all in the magnets Fe and FeSn, at 1.7 and 2.6 times the measured."}, "notes": ["BoltzTraP2 interpolated the bands from 556 irreducible k-points. The sums over the Fermi surface are at 300 K, without spin–orbit coupling. The plasma frequency is Drude's, unscreened. All electrons are taken to have one mean free path λ, which isn't calculated. Correlations that make electrons heavier are left out."], "structure": {"cell": {"a": 3.927, "c": 8.455}, "sites": [["K", "1a", 0, 0, 0], ["Sc", "1b", 0, 0, 0.5], ["Cu", "2d", "1/3", "2/3", 0.2989], ["P", "2d", "1/3", "2/3", 0.697]], "relaxed_in": "r²SCAN", "starting_structure": "a calculated one from the Alexandria database"}, "values": {"plasma_frequency_eV": 2.11, "rms_fermi_velocity_1e5_m_per_s": 3.9, "resistivity_times_mean_free_path_1e-16_ohm_m2": 54.4, "lowest_plasma_frequency_eV": 0.21, "highest_plasma_frequency_eV": 2.58, "resistivity_times_mean_free_path_along_best_axis_1e-16_ohm_m2": 36.6, "resistivity_times_mean_free_path_along_worst_axis_1e-16_ohm_m2": null}, "ground_state": {"method": "r²SCAN", "program": "dft", "energy_above_hull_meV_per_atom": 0, "magnetic_order": "none"}, "notes_on_the_results": {"notes": ["The plasma frequency is 2.58 eV in the ab plane and 0.21 along c, with a root mean square of 2.11. On their own k-mesh, these sums have 0.21 states per eV and atom at the Fermi level.", "The resistivity times λ is 36.6 × 10⁻¹⁶ Ω m² in the ab plane and 1900 along c, with a harmonic mean of 54.4. A product of over 999 isn't given as a value, since it is only rough, and the k-mesh's noise can make it far too low."]}, "run_times": {"this_property": ["r²SCAN single point with band energies, 2 runs (6 atoms, 500 k-points): 16 s (bands at 100 k-points) and 20 s (bands at 202 k-points) on 4 vCPUs (Intel Xeon).", "r²SCAN single point with band energies, 3 runs (6 atoms, 500 k-points): from 8 s (bands at 556 k-points) to 11 s (bands at 320 k-points) on 16 vCPUs (Intel Xeon), summing to 28 s.", "BoltzTraP2, band interpolation and Boltzmann transport, 3 runs (6 atoms, 3 bands): from 4 s (202 irreducible k-points) to 6 s (556 irreducible k-points) on 4 vCPUs (AMD EPYC), summing to 15 s.", "Together these used 11 vCPU-minutes."]}}